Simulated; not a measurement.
{"formula": "GeI2", "space_group": "P-3m1", "property": "relaxed structure and ground state", "method": {"name": "RPBE", "program": "dft", "in_general": "The crystal is relaxed with density functional theory in a plane-wave PAW code, using RPBE, a GGA functional, with spin. DFT starts from a learned potential's guess (PET-MAD or PET-OMat) where that lies near the starting structure, and from the starting structure too where the guess goes far. A few collinear magnetic orders are tried wherever a moment survives, and the relaxation keeps the starting symmetry unless such an order lowers it. All this is at 0 K, for perfectly ordered crystals, without zero-point energy, spin–orbit coupling, a Hubbard U or long-range dispersion forces.", "caveats": ["Spin–orbit coupling, which is left out, may narrow this gap. In our tests on 207 iodides, pooled over methods from PBE and r²SCAN to hybrids and G₀W₀, it took 0.2 eV off the gap in the median, and up to 0.5."]}, "caution": "Some of these results are doubtful; see the notes after them.", "values": {"volume_Å3_per_atom": 48.67, "density_g_per_cm3": 3.71, "formation_energy_eV_per_atom": -0.333, "band_gap_eV": 2.11, "least_direct_gap_eV": 2.51, "magnetic_order": "none"}, "structure": {"cell": {"a": 4.39, "c": 8.749}, "sites": [["Ge", "1a", 0, 0, 0], ["I", "2d", "1/3", "2/3", 0.1993]], "relaxed_in": "RPBE", "starting_structure": "a calculated one from the Materials Cloud three-dimensional crystals database, as copied in the data set Massive Atomic Diversity", "before_relaxation": {"space_group": "P-3m1", "cell": {"a": 4.191, "c": 6.873}, "sites": [["Ge", "1a", 0, 0, 0], ["I", "2d", "1/3", "2/3", 0.252]]}}, "notes_on_the_results": {"notes": ["Relaxed GeI₂: space group P-3m1, 3 atoms in the primitive cell, 48.67 Å³ per atom, 3.71 g/cm³", "Neighbours: Ge has 6 I at 3.08 Å [GeI₆ octahedron]. I has 3 Ge at 3.08 Å.", "The strongest bonds, judged by their lengths, form layers, and the shortest contact between those is I–I at 5.84 Å.", "DFT ends in this structure from a learned potential's guess, which lay near the starting structure.", "Formation energy: −0.333 eV per atom, from Ge (space group Fd-3m) and solid I₂ (space group Cmce).", "Magnetism: no moments survive from a start with parallel spins.", "Band gap (RPBE): 2.11 eV, indirect, from a point near k = (0.11, 0.11, 0.5) to A. The least direct gap is 2.51 eV, at a point near k = (0.01, 0.06, 0.49). Spin–orbit coupling, which is left out, may narrow this gap. In our tests on 207 iodides, pooled over methods from PBE and r²SCAN to hybrids and G₀W₀, it took 0.2 eV off the gap in the median, and up to 0.5. Here k is in the reciprocal axes of the conventional cell."], "on_the_method": {"caveats": ["Its layers, chains or molecules are all but unbound in this functional, so its volume probably depends on where the relaxation stopped."]}}, "run_times": {"this_calculation": ["RPBE single point (3 atoms, 108 k-points, spin-polarised): 4 s on 4 vCPUs (AMD EPYC).", "RPBE relaxation, 3 runs (3 atoms): from 4 s (81 k-points, 2 steps) to 6 s (375 k-points, 3 steps) on 4 vCPUs (AMD EPYC), summing to 16 s.", "RPBE single point with band energies, 6 runs (3 atoms, 81 k-points): from 3 s (bands at 41 k-points) to 4 s (bands at 70 k-points) on 4 vCPUs (AMD EPYC), summing to 19 s.", "Together these used 2.6 vCPU-minutes."]}}